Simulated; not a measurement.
{"formula": "Ta4Nb4Ru", "space_group": "I4/mmm", "property": "Mössbauer parameters", "of": {"nucleus": "99Ru"}, "method": {"name": "r²SCAN", "program": "dft", "known_error": "In our tests its isomer shifts missed 11 measured ones by 0.06 mm/s on average, of a range of 1.9."}, "notes": ["The parameters are for atoms at rest. Velocities are for the γ ray of 89.4 keV. The coupling is eQVzz, for the excited level's tabulated quadrupole moment Q of +231 mb (Stone, IAEA, INDC(NDS)-0833, 2021).", "The isomer shift is against Ru metal, from the density at the nucleus by a straight line that is fitted to the measured shifts of 11 sites. Four of those are complex ions, which we calculated in salts of our own choice. We haven't compared this nucleus's calculated couplings with measured ones.", "Spin–orbit coupling is left out, which can move the gradients at and beside Ta. In our tests it moved some heavy elements' by next to nothing, and Bi's in Bi₂Se₃ by over half."], "structure": {"cell": {"a": 9.813, "c": 3.249}, "sites": [["Ta", "8h", 0.3378, 0.3378, 0], ["Nb", "8i", 0.3323, 0, 0], ["Ru", "2a", 0, 0, 0]], "relaxed_in": "r²SCAN", "starting_structure": "a calculated one from the Alexandria database"}, "values": {"sites": {"Ru": {"isomer_shift_mm_per_s": -0.01, "quadrupole_coupling_mm_per_s": 0.62, "Vzz_1e21_V_per_m2": 7.96, "asymmetry": 0, "Vzz_axis": "along c"}}}, "ground_state": {"method": "r²SCAN", "program": "dft", "energy_above_hull_meV_per_atom": 0, "magnetic_order": "none"}, "notes_on_the_results": {"notes": ["By Löwdin's projections, Ru's d orbitals hold 7.32 electrons, and dxy + dx²−y² − (dxz + dyz)/2 − dz² is +0.04, with z along the axis of Vzz. These counts move charge from anions to cations, so they compare only between sites with like neighbours, and to about 0.03 electron. A positive imbalance makes Vzz more positive, but uneven p orbitals, which aren't counted, often outweigh it."]}, "run_times": {"this_property": ["r²SCAN single point with electric field gradients (9 atoms, 2,592 k-points): 15 s on 16 vCPUs (AMD EPYC).", "r²SCAN single point with electric field gradients (9 atoms, 1,280 k-points): 32 s on 4 vCPUs (AMD EPYC).", "r²SCAN single point (9 atoms, 648 k-points): 22 s on 4 vCPUs (AMD EPYC).", "Together these used 7.6 vCPU-minutes."]}}